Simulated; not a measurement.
{"material": "amorphous B₆₁H₂₃N₁₆ at 2.078 g/cm³", "family": "covalent amorphous films", "design": {"base": "B", "second": "N", "second_percent": 16, "third": "H", "third_percent": 23, "fourth": null, "fourth_percent": 0, "packing": 83}, "nominal_atomic_percent": {"B": 61.0, "H": 23.0, "N": 16.0}, "method": "One cell of this glass, which learned potentials quenched from the melt and DFT then relaxed. One cell's values scatter about the glass's. Springs hindered gas molecules from forming while it was hot, and where there is Si they also hinder any O from bonding to C or H. The density is an input. So fast a quench leaves far more dangling bonds than a real film has, and the composition may really crystallise or unmix. VASP then calculated the cells in r²SCAN+rVV10 at one k-point, without spin. A learned potential proposes how the ions follow a strain or a field, and directions in which it slides are pinned. That can leave one cell's modulus a fifth too high. The moduli are Voigt's averages, an upper bound. Neighbours are counted within 0.4 Å of the sum of their covalent radii but not across four-membered rings, and their means are over the atoms other than hydrogen. The mean bond length averages each kind of bond's median, and leaves out bonds to hydrogen. The formation energy is from the elements' crystals and molecules, with no correction. The electrons' responses are plain r²SCAN's. The spectrum is of independent electrons on a finer mesh, with the empty bands raised by HSE06's shift. The index is at 633 nm, from ε∞ in a finite field, with that spectrum's dispersion.", "check_against_measurements": {"summary": "Against measurements on deposited films, at their measured densities, this method's mean error, and its root-mean-square error in a change, were: Young's modulus 15% high and 31% (9 cases, and 4 with no value); index 31% high and 76% (10 cases, and 7 with no value); dielectric constant κ 4% low and 23% (13 cases, and 1 with no value). Over amorphous materials of all sorts, they were 1% high and 2% for 50 bond lengths, and 1% high and 13% for 53 coordination numbers. The index did no better than predicting no change. No formation energy or thermal conductivity was compared.", "properties": {"Young's modulus": {"bar": "missed, with an error in a change of 31%, against a bar of 22% and 143% for predicting no change", "least_change_taken_as_resolved": "37%"}, "dielectric constant κ": {"bar": "missed, with an error in a change of 23%, against a bar of 15% and 40% for predicting no change", "least_change_taken_as_resolved": "27%"}, "mean bond length": {"bar": "missed, with an error in a change of 2.7% among films, against a bar of 2% and 22% for predicting no change", "least_change_taken_as_resolved": "4%"}, "mean coordination number": {"bar": "missed, with an error in a change of 13% (15% among films), against a bar of 10% and 69% for predicting no change", "least_change_taken_as_resolved": "17%"}}, "failed": {"refractive index": "an error in a change of 76%, against a bar of 3.5% and 18% for predicting no change"}}, "atoms_in_the_cell": {"B": 72, "H": 27, "N": 19}, "density_g_per_cm3": 2.078, "youngs_modulus_gpa": 214.865, "mean_coordination": 4.813, "mean_bond_length_angstrom": 1.684, "formation_energy_ev_per_atom": -0.262, "pressure_gpa": 6.1, "refractive_index": 2.411, "bulk_modulus_gpa": 138.328, "shear_modulus_gpa": 86.561, "electronic_dielectric_constant": 5.598, "hse06_gap_between_levels_at_gamma_ev": 1.801, "failures": [], "structure_from_the_learned_potential": {"cubic_cell_side_angstrom": 9.496, "positions_angstrom": {"B": [[1.459, 4.273, 1.619], [6.424, 5.866, 4.717], [4.803, 0.261, 4.764], [7.789, 6.201, 5.71], [7.614, 7.912, 2.955], [1.481, 1.57, 5.91], [4.054, 3.51, 1.901], [6.194, 8.246, 7.064], [3.076, 4.545, 6.831], [5.222, 3.613, 0.583], [6.146, 7.803, 4.038], [9.197, 6.484, 4.688], [3.451, 8.56, 4.667], [4.004, 2.37, 0.642], [4.621, 3.09, 4.98], [9.074, 8.006, 3.942], [9.365, 0.261, 6.999], [3.885, 4.676, 4.455], [5.656, 3.375, 6.271], [2.565, 5.221, 5.321], [5.695, 4.083, 2.162], [6.706, 1.491, 3.038], [0.24, 0.376, 9.474], [6.921, 2.574, 1.535], [5.088, 6.557, 0.824], [4.678, 0.845, 1.048], [1.056, 5.825, 9.309], [8.639, 4.25, 0.524], [7.936, 5.433, 4.12], [6.403, 7.195, 5.743], [6.519, 8.805, 5.443], [3.413, 6.007, 0.538], [1.757, 7.915, 0.638], [6.539, 3.109, 3.238], [4.841, 5.306, 9.176], [4.83, 4.66, 6.936], [7.752, 3.796, 4.109], [1.721, 2.426, 3.516], [5.157, 0.596, 2.735], [2.954, 3.533, 5.364], [3.497, 7.587, 6.298], [4.286, 4.883, 2.914], [6.102, 5.084, 0.798], [3.751, 9.426, 6.152], [5.469, 0.201, 6.427], [9.349, 5.211, 7.229], [4.696, 8.557, 3.495], [6.367, 0.911, 1.402], [5.087, 6.89, 6.957], [4.017, 3.04, 6.66], [5.353, 4.733, 5.279], [0.38, 3.591, 5.564], [3.406, 7.993, 2.555], [6.86, 6.42, 3.162], [8.596, 7.834, 5.656], [7.706, 8.948, 4.334], [0.044, 2.315, 1.556], [2.997, 4.91, 1.814], [5.73, 2.012, 0.214], [1.004, 5.65, 5.25], [1.812, 0.515, 1.979], [3.966, 6.407, 2.134], [5.135, 1.944, 3.815], [2.722, 1.082, 6.92], [8.63, 6.555, 3.045], [4.53, 8.48, 7.419], [7.002, 5.404, 8.008], [4.002, 5.782, 5.886], [8.684, 1.627, 4.893], [5.654, 5.812, 2.27], [0.071, 7.618, 8.099], [3.877, 1.795, 2.406]], "H": [[9.212, 8.041, 0.674], [3.681, 2.062, 7.387], [4.185, 8.7, 8.516], [8.634, 0.727, 3.1], [6.152, 1.781, 8.634], [0.518, 8.648, 3.62], [7.543, 8.436, 1.912], [6.698, 2.946, 6.606], [2.302, 8.646, 4.333], [8.809, 3.282, 7.208], [9.319, 6.286, 2.12], [5.864, 1.188, 6.908], [2.532, 0.808, 8.061], [0.802, 5.789, 6.448], [0.474, 4.612, 4.826], [2.373, 4.629, 7.781], [7.827, 6.122, 0.25], [6.968, 8.243, 7.963], [5.563, 7.566, 0.431], [0.087, 1.967, 8.175], [3.614, 4.979, 9.136], [4.272, 9.402, 0.492], [3.044, 2.39, 9.442], [0.11, 3.754, 3.061], [7.083, 0.147, 0.871], [2.437, 7.393, 6.798], [1.971, 5.234, 2.515]], "N": [[0.597, 1.044, 1.23], [9.407, 0.968, 8.26], [0.827, 3.201, 2.562], [8.325, 2.984, 1.073], [0.198, 3.76, 7.049], [7.907, 5.475, 6.986], [9.179, 8.343, 6.933], [8.679, 3.017, 4.86], [0.568, 4.688, 0.575], [1.685, 2.75, 4.972], [0.232, 6.237, 8.26], [7.466, 5.183, 0.037], [5.503, 5.637, 7.887], [7.917, 0.876, 3.829], [0.392, 8.379, 9.462], [2.315, 8.663, 1.739], [2.463, 1.395, 2.904], [0.164, 1.008, 5.78], [2.19, 6.688, 0.128]]}}, "structure_relaxed_by_dft": {"cubic_cell_side_angstrom": 9.496, "positions_angstrom": {"B": [[1.496, 4.287, 1.585], [6.464, 5.805, 4.758], [4.849, 0.303, 4.854], [7.829, 6.181, 5.691], [7.554, 7.977, 2.966], [1.481, 1.532, 5.856], [4.027, 3.528, 1.894], [6.216, 8.114, 7.156], [3.071, 4.482, 6.834], [5.173, 3.663, 0.576], [6.152, 7.956, 4.128], [9.224, 6.541, 4.654], [3.441, 8.546, 4.674], [3.978, 2.421, 0.594], [4.642, 3.035, 4.956], [9.081, 8.04, 3.873], [9.365, 0.288, 7.016], [3.907, 4.657, 4.448], [5.652, 3.31, 6.278], [2.591, 5.203, 5.332], [5.67, 4.105, 2.176], [6.719, 1.493, 2.997], [0.199, 0.398, 9.494], [6.892, 2.601, 1.537], [5.085, 6.575, 0.804], [4.661, 0.896, 0.948], [1.066, 5.843, 9.293], [8.644, 4.285, 0.537], [7.944, 5.461, 4.071], [6.369, 7.138, 5.753], [6.705, 8.724, 5.599], [3.403, 6.037, 0.518], [1.75, 7.941, 0.61], [6.503, 3.1, 3.247], [4.829, 5.309, 9.181], [4.832, 4.573, 6.964], [7.727, 3.829, 4.109], [1.721, 2.452, 3.504], [5.155, 0.569, 2.576], [2.944, 3.502, 5.359], [3.525, 7.524, 6.339], [4.27, 4.897, 2.918], [6.09, 5.107, 0.812], [3.852, 9.276, 6.222], [5.547, 0.125, 6.543], [9.355, 5.21, 7.251], [4.656, 8.655, 3.5], [6.355, 0.923, 1.32], [5.104, 6.794, 6.963], [4.02, 2.958, 6.644], [5.384, 4.659, 5.298], [0.361, 3.577, 5.579], [3.402, 8.026, 2.519], [6.776, 6.488, 3.21], [8.601, 7.894, 5.636], [7.727, 8.986, 4.363], [0.024, 2.351, 1.57], [2.98, 4.971, 1.825], [5.729, 2.095, 0.178], [1.018, 5.671, 5.227], [1.791, 0.533, 1.969], [3.96, 6.439, 2.119], [5.143, 1.815, 3.81], [2.732, 0.978, 6.829], [8.575, 6.618, 3.0], [4.572, 8.391, 7.49], [7.013, 5.383, 8.005], [4.02, 5.724, 5.91], [8.66, 1.661, 4.898], [5.627, 5.843, 2.282], [0.075, 7.641, 8.092], [3.864, 1.808, 2.375]], "H": [[9.192, 8.041, 0.662], [3.707, 1.956, 7.34], [4.187, 8.566, 8.577], [8.65, 0.724, 3.114], [6.195, 1.914, 8.606], [0.485, 8.721, 3.5], [7.468, 8.541, 1.943], [6.689, 2.861, 6.619], [2.275, 8.642, 4.408], [8.819, 3.274, 7.254], [9.201, 6.346, 2.023], [5.848, 1.115, 7.082], [2.506, 0.706, 7.98], [0.786, 5.794, 6.435], [0.458, 4.605, 4.843], [2.378, 4.56, 7.793], [7.819, 6.141, 0.23], [7.016, 8.004, 8.035], [5.574, 7.587, 0.431], [0.083, 1.995, 8.195], [3.616, 4.923, 9.174], [4.199, 9.489, 0.376], [3.019, 2.424, 9.379], [0.135, 3.805, 3.051], [7.101, 0.199, 0.746], [2.439, 7.36, 6.8], [1.946, 5.279, 2.534]], "N": [[0.559, 1.07, 1.245], [9.385, 0.998, 8.276], [0.839, 3.23, 2.553], [8.31, 3.036, 1.11], [0.205, 3.758, 7.072], [7.922, 5.477, 6.986], [9.213, 8.369, 6.931], [8.645, 3.042, 4.878], [0.581, 4.699, 0.555], [1.657, 2.747, 4.964], [0.236, 6.26, 8.259], [7.469, 5.193, 0.036], [5.522, 5.575, 7.887], [7.926, 0.899, 3.825], [0.371, 8.399, 9.459], [2.311, 8.691, 1.704], [2.451, 1.4, 2.893], [0.134, 1.033, 5.791], [2.191, 6.724, 0.091]]}}, "run_times": ["melt and quenches on learned NEPs in LAMMPS, and an anneal on PET-MAD-S 1.6, 6 runs (118 to 120 atoms): 5,406 to 5,861 s each on 4 vCPUs (AMD EPYC).", "r²SCAN+rVV10 relaxation in VASP, 6 runs (118 to 120 atoms): 390 to 1,583 s each on 16 vCPUs (AMD EPYC).", "r²SCAN response to a field in VASP, 3 runs (118 atoms): 369 to 925 s each on 16 vCPUs (AMD EPYC, Intel Xeon).", "r²SCAN response to a field in VASP (again, by damped steps, as the Born charges had missed their sum rule) (118 atoms): 1,264 s on 16 vCPUs (AMD EPYC).", "r²SCAN+rVV10 force constants in VASP, 2 runs (118 atoms): 410 to 768 s each on 16 vCPUs (AMD EPYC).", "r²SCAN+rVV10 elastic constants in VASP, 4 runs (118 to 120 atoms): 626 to 789 s each on 16 vCPUs (AMD EPYC).", "HSE06 levels in VASP, 3 runs (118 atoms): 47 to 68 s each on 16 vCPUs (AMD EPYC).", "r²SCAN optical spectrum in VASP, 3 runs (118 atoms): 157 to 304 s each on 16 vCPUs (AMD EPYC, Intel Xeon).", "r²SCAN+rVV10 force constants in VASP, with no result: 465 s on 16 vCPUs (AMD EPYC).", "r²SCAN+rVV10 elastic constants in VASP, with no result: 516 s on 16 vCPUs (AMD EPYC)."]}